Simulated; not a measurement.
{"formula": "KCaF3", "space_group": "Pnma", "property": "point defect", "of": {"defect": "K vacancy"}, "method": {"name": "r²SCAN supercell at one k-point, searched from several starting structures in PBEsol, corrected for its size, and set against HSE06's band edges", "program": "VASP 6.6.1, with our DFT code for the band edges and the permittivity, and pydefect 0.10.1 for the correction"}, "notes": ["Charges from +1 to −1 were calculated, in a supercell of 80 atoms whose images lie 12.2 Å apart. There, at one mean-value k-point, away from Γ, VASP relaxed six defect structures with PBEsol, and then, with r²SCAN, the best at each charge that the defect held. A relaxation stops, often at its first step in the second functional, once it is predicted to gain under 4 meV more in the first or 8 meV in the second, and that gain is counted. One that runs out of steps may have up to 50 meV left. The size correction (after Kumagai and Oba) uses a static permittivity of 7.2 to 10.0 by axis.", "The remaining notes are on the crystal's structure and ground state.", "The gap of a halide in r²SCAN is typically 25 to 35% too narrow, by our tests."], "caution": "Some of these results are doubtful; see the notes after them.", "structure": {"cell": {"a": 6.227, "b": 8.697, "c": 6.113}, "sites": [["K", "4c", 0.0422, 0.25, 0.4891], ["Ca", "4a", 0, 0, 0], ["F", "4c", 0.4719, 0.25, 0.5831], ["F", "8d", 0.2096, 0.5443, 0.708]], "relaxed_in": "r²SCAN", "starting_structure": "a calculated one from the Materials Project"}, "values": {"stable_charges": null, "transition_levels": null, "formation_energy_with_fermi_level_at_valence_band_top_eV": null, "formation_energy_with_fermi_level_in_mid_gap_eV": null}, "ground_state": {"method": "r²SCAN", "program": "our DFT code", "energy_above_hull_meV_per_atom": 1, "magnetic_order": "none"}, "notes_on_the_results": {"notes": ["The band edges are HSE06's, by our DFT code, 9.0 eV apart. Aligned by the mean electrostatic potential, HSE06's valence-band top lies 1.04 eV below r²SCAN's, and its conduction-band bottom 0.26 eV above r²SCAN's, whose gap is 7.66 eV with the supercell's settings. Unless it is said below, a deep level stays put while those edges move, so its depth changes by that edge's shift.", "The defect's levels aren't settled, since at a charge of +1 a run didn't finish or didn't settle.", "The study goes on without counting those runs of the defect, so none of the numbers below is settled. That leaves no calculated state at a charge of +1, though one there may be stable. It may lie far lower, so any formation energy below may be far too high, and any charge beyond those that were calculated is a guess. As the Fermi level rises through the gap, the defect's charge goes from 0 to −1. (0/−1) lies 2.47 eV above the valence-band top and 6.49 eV below the conduction-band bottom: its hole traps itself on a single F (one with 2 Ca and 2 K neighbours). That comes from the closed shell's own orbital, counted from the band edge, which avoids the self-interaction that spreads such a carrier. This level moves with that edge, so HSE06's shift is no part of its depth.", "At a charge of −1, its 8 nearest F (at first 2.65 to 3.07 Å away) move about 0.2 Å outwards. At a charge of 0 the defect has the trapped hole. 96% of its orbital is on one F. The F's 2 bonds to Ca, of 2.20 Å, lengthen by 0.30 Å, and its 2 bonds to K, of 2.70 to 3.20 Å, lengthen by between 0.22 and 0.47 Å. The F moves 0.39 Å relative to those neighbours.", "Formation energy, not settled: −0.82 eV with the Fermi level in mid-gap (1.19 eV at the valence-band top and −5.30 eV at the conduction-band bottom), under the conditions of growth that favour the defect most, with a chemical potential, counted from the element at 0 K, of −4.77 eV for K, in equilibrium with F₂ gas at 1000 K and 1 bar and solid KF from the Materials Project. Under the conditions that favour it least, it costs 4.77 eV more. Where the energy is below zero, the defect would form until it had moved the Fermi level. These energies put the crystal 1 meV per atom above its competing phases of other formulas, which is within the functional's error, so it is taken as level with them, which narrows the chemical potentials' range or fixes them.", "At a charge of 0 the defect can capture an electron from the conduction-band bottom, which frees 6.49 eV. Its luminescence isn't settled, since its levels aren't, so these numbers are only for information. The atoms then move, by 5.3 amu^½ Å in mass-weighted distance, and give 1.98 eV to phonons, so the emission peaks at 4.51 eV. Of that relaxation, 0.61 eV is the correction for the cell's size, mostly for the ions' polarisation beyond it. The motion and its forces are only those within the cell. By the forces that set off that motion, the phonons' mean energy is 34 meV, and so the Huang–Rhys factor is 58. That makes the band 0.61 eV wide at half its height in the cold, and 0.81 eV at 300 K. The two states' parabolas cross 2.6 eV up, which is the classical barrier to capture without light. Any error in HSE06's gap passes into these energies.", "At a charge of +1 at least one starting structure didn't settle, or rearranged the whole cell, and is left out.", "The remaining notes are on the crystal's structure and ground state.", "Learned potentials relaxed some other structures of this formula and put them higher, and DFT didn't calculate them, so one may still be lower."], "on_the_method": {"known_error": "This sort of defect wasn't checked systematically, but donors' levels deeper than 0.1 eV were 0.4 eV from measured ones on average, and anion vacancies' 0.6 eV; formation energies were 0.5 eV off for Schottky and Frenkel pairs, nearly all in halides, and a like calculation of neutral oxygen vacancies was 0.8 eV off."}}, "run_times": {"this_property": ["Our DFT code, r²SCAN single point (20 atoms, 36 k-points): 8 s on 4 vCPUs (AMD EPYC).", "Our DFT code, HSE06 single point with band energies (20 atoms, 3×3×3 k-mesh, bands at 2 k-points): 80 s on 16 vCPUs (AMD EPYC).", "Our DFT code, r²SCAN single point with band energies (20 atoms, 64 k-points, bands at 4 k-points): 18 s on 4 vCPUs (AMD EPYC).", "Our DFT code, r²SCAN DFPT Γ-point phonons, permittivity and Born charges with their ground state (20 atoms, 36 k-points, further k-points of its own for the field's response): 34 s on 16 vCPUs (AMD EPYC).", "pydefect, finite-size charge corrections, 12 runs: 2 to 3 s each on 4 vCPUs (AMD EPYC), summing to 26 s.", "Its runs, timed or not, include those on the perfect crystal, and any on an element, but not those behind its hull of competing phases."]}}